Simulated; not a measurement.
{"formula": "C14H12N2S4", "space_group": "P2_1/c", "property": "relaxed structure and formation energy", "method": {"name": "r²SCAN+rVV10", "program": "dft", "known_error": "On molecular and organic crystals with hydrogen in our tests, none with a Hubbard U, it put 14 formation energies 0.1 eV per atom below their measured enthalpies, and made volumes 5% too small, on average. Its competing phases and elements may have used any of our builds. Put on one zero, their energies agreed within 0.13 meV per atom in nine of ten, but about one magnetic run in fifty ended in another state."}, "notes": ["The hull is built from a list of measured and predicted phases of these elements, in the same method. Most of those were relaxed by a learned potential and then loosely by DFT, which in a few left the potential's cell as it was.", "The formation energy leaves out zero-point energy, which matters with so much hydrogen.", "The cohesive energy is relative to free atoms, and not to free molecules.", "An organic compound can lie far above the hull and still keep, since its bonds change only over high barriers.", "The groups are judged by their atoms' distances, and leave out bonds to metals.", "A label such as C1 counts that element's sites, in the structure's order.", "The formation energy is relative to graphite, H₂ molecules, N₂ molecules and orthorhombic S₈.", "Our list of phases has no other structure of this formula, so none was compared.", "In a crystal of molecules, the gap in r²SCAN+rVV10 was typically 35 to 45% narrower than by G₀W₀ in our tests."], "values": {"formation_energy_eV_per_atom": 0.044, "energy_above_hull_meV_per_atom": 222, "cohesive_energy_eV_per_atom": 4.89, "band_gap_eV": 3.34, "gap_is_direct": true, "least_direct_gap_eV": 3.34, "density_g_per_cm3": 1.58, "volume_Å3_per_atom": 11.06, "magnetic_order": "none", "covalent_groups_of_non_metals_per_formula_unit": {"C14H12N2S4": 1}, "dimensions_of_bonding": 0, "is_polar": false, "nearest_neighbours_Å": {"C–H": 1.08, "C–N": 1.31, "C–C": 1.36, "C–S": 1.71}, "neighbours": {"C1 and C2": "1 H at 1.09 Å and 2 C at 1.39 to 1.40 Å (C–C–C 120°)", "C3": "3 C (2 at 1.40 and 1 at 1.50 Å)", "C4": "1 H at 1.08 Å, 1 C at 1.36 Å and 1 S at 1.71 Å (C–C–S 110°)", "C5": "1 H at 1.08 Å, 1 C at 1.36 Å and 1 N at 1.37 Å (C–C–N 116°)", "C6": "2 H at 1.09 Å (110° apart), 1 C at 1.50 Å and 1 S at 1.83 Å (C–C–S 107°)", "C7": "1 N at 1.31 Å and 2 S at 1.73 and 1.74 Å", "H1, H2, H3, H4, H5 and H6": "1 C at 1.08 to 1.09 Å", "N": "2 C at 1.31 and 1.37 Å (110° apart)", "S1 and S2": "2 C at 1.71 to 1.83 Å (89 to 102° apart)"}, "lowest_mixture_of_other_formulas": [{"formula": "C", "share_of_atoms": 0.406}, {"formula": "(NH4)2S5", "space_group": "P2_1/c", "share_of_atoms": 0.352, "formation_energy_eV_per_atom": -0.3, "structure_is_from": "the Materials Project"}, {"formula": "CH4", "space_group": "I-43m", "share_of_atoms": 0.156, "formation_energy_eV_per_atom": -0.258, "structure_is_from": "the Materials Project"}, {"formula": "(NH4)2S", "space_group": "Fm-3m", "share_of_atoms": 0.086, "formation_energy_eV_per_atom": -0.377, "structure_is_from": "OQMD"}], "energy_above_that_mixture_meV_per_atom": 222}, "structure": {"cell": {"a": 6.222, "b": 15.354, "c": 7.411, "beta": 91.26}, "sites": [["C", "4e", 0.01, 0.0522, 0.3473], ["C", "4e", 0.1631, 0.0036, 0.6308], ["C", "4e", 0.1749, 0.0562, 0.4777], ["C", "4e", 0.1874, 0.6438, 0.6322], ["C", "4e", 0.34, 0.587, 0.5751], ["C", "4e", 0.358, 0.1184, 0.4554], ["C", "4e", 0.4767, 0.2084, 0.9595], ["H", "4e", 0.0175, 0.0929, 0.2278], ["H", "4e", 0.0279, 0.6304, 0.6794], ["H", "4e", 0.2893, 0.0072, 0.734], ["H", "4e", 0.3213, 0.5168, 0.5688], ["H", "4e", 0.408, 0.1208, 0.3149], ["H", "4e", 0.495, 0.1018, 0.5435], ["N", "4e", 0.4702, 0.1235, 0.9776], ["S", "4e", 0.2609, 0.2265, 0.5162], ["S", "4e", 0.2826, 0.7516, 0.1206]], "relaxed_in": "r²SCAN+rVV10", "before_relaxation": {"source": "a measured one from the Crystallography Open Database", "space_group": "P2_1/c", "cell": {"a": 6.366, "b": 15.411, "c": 7.679, "beta": 91.33}, "sites": [["C", "4e", 0.0126, 0.0491, 0.3511], ["C", "4e", 0.1553, 0.0067, 0.6271], ["C", "4e", 0.1698, 0.0562, 0.4777], ["C", "4e", 0.1979, 0.6466, 0.6242], ["C", "4e", 0.3435, 0.5909, 0.572], ["C", "4e", 0.3503, 0.1183, 0.4543], ["C", "4e", 0.4746, 0.2098, 0.9611], ["H", "4e", 0.0198, 0.0822, 0.2502], ["H", "4e", 0.0649, 0.6312, 0.6612], ["H", "4e", 0.2592, 0.0109, 0.7138], ["H", "4e", 0.319, 0.5314, 0.5691], ["H", "4e", 0.3934, 0.1181, 0.334], ["H", "4e", 0.4694, 0.101, 0.5275], ["N", "4e", 0.4669, 0.126, 0.9779], ["S", "4e", 0.2613, 0.2255, 0.5152], ["S", "4e", 0.291, 0.7496, 0.1133]]}}, "measured": ["Measured at an unlisted temperature: a = 6.366 Å, b = 15.411 Å, c = 7.679 Å and β = 91.33° (Zhang et al., Acta Crystallographica E, 2003; COD 2201733). The relaxed volume is 6.0% smaller. In the measured cell, the relaxed fractional coordinates put every atom but H within 0.11 Å of its measured place, and every H within 0.28 Å. A measured place of H is often rough, above all where it was found with X-rays, which hardly see H and put it too near the atom that it is bonded to."], "notes_on_the_results": {"notes": ["DFT reaches this structure both by itself and after a learned potential has taken the relaxation's first steps. No distortion of lower symmetry was looked for, except any that an order of spins or orbitals brings, so the crystal may be unstable against one.", "Its volume ends 6% smaller than in the measured structure from which it began. The calculation leaves out thermal and zero-point expansion.", "The strongest bonds, judged by their lengths, form separate C₁₄H₁₂N₂S₄ groups, and the shortest contact between those is H–N at 2.45 Å. Between atoms other than H it is C–N at 3.41 Å.", "No moments survive from a start with parallel spins.", "The band gap is direct, at a point near k = (0.17, 0, −0.01). The valence bands are as high at a point near k = (0.2, 0, 0.17), to within 0.01 eV. Here k is in the reciprocal axes of the conventional cell."]}, "run_times": {"relaxation_and_ground_state": ["The learned potential PET-MAD, first guess at the structure, which DFT may not use (64 atoms): 17 s on 4 vCPUs (Intel Xeon).", "r²SCAN+rVV10 single point, 2 runs (64 atoms, 18 k-points, spin-polarised): 18 to 27 s each on 16 vCPUs (AMD EPYC).", "r²SCAN+rVV10 relaxation, 4 runs (64 atoms): from 17 s (8 k-points, 12 steps) to 52 s (18 k-points, 16 steps) on 16 vCPUs (AMD EPYC), summing to 1.9 min.", "r²SCAN+rVV10 single point with band energies, 2 runs (64 atoms, 18 k-points): 17 s (bands at 21 k-points) and 22 s (bands at 46 k-points) on 16 vCPUs (AMD EPYC).", "Together these used 53 vCPU-minutes."]}}